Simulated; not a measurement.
{"formula": "BaSn2O3", "space_group": "Pnna", "property": "electric field gradients and quadrupole couplings", "method": {"name": "r²SCAN", "program": "dft", "known_error": "In our tests on 74 crystals, 83 quadrupole couplings of various elements lay typically 10% from the measured ones, and within 25% four times in five, though small ones can be far off."}, "notes": ["The gradients are for atoms at rest. Vzz is the tensor's principal value of largest size. A coupling is the size of eQVzz/h, for the isotope's tabulated quadrupole moment Q (Stone, IAEA, INDC(NDS)-0833, 2021). A site's number counts its element's sites in the structure's order.", "Spin–orbit coupling is left out, which can move the gradients at and beside Sn. In our tests it moved some heavy elements' by next to nothing, and Bi's in Bi₂Se₃ by over half.", "The remaining notes are on the crystal's structure and ground state.", "The gap in r²SCAN is typically 20 to 30% too narrow, by our tests."], "caution": "Some of these results are doubtful; see the notes after them.", "values": {"sites": {"Ba": {"Vzz_1e21_V_per_m2": 18.8, "asymmetry": 0.93, "isotope": "137Ba", "quadrupole_coupling_size_MHz": 108, "highest_NQR_line_MHz": 61.0}, "Sn": {"Vzz_1e21_V_per_m2": -25.5, "asymmetry": 0.4}, "O1": {"Vzz_1e21_V_per_m2": 7.9, "asymmetry": 0.25, "Vzz_axis": "along b", "isotope": "17O", "quadrupole_coupling_size_MHz": 4.89, "highest_NQR_line_MHz": 1.45}, "O2": {"Vzz_1e21_V_per_m2": 5.57, "asymmetry": 0.67, "Vzz_axis": "at 40° to its shortest bond (to Sn)", "isotope": "17O", "quadrupole_coupling_size_MHz": 3.45, "highest_NQR_line_MHz": 0.964}}}, "structure": {"cell": {"a": 11.06, "b": 8.102, "c": 5.609}, "sites": [["Ba", "4d", 0.2363, 0.25, 0.25], ["Sn", "8e", 0.0738, 0.0062, 0.744], ["O", "4d", 0.6259, 0.25, 0.25], ["O", "8e", 0.1045, 0.5218, 0.1219]], "relaxed_in": "r²SCAN", "starting_structure": "a calculated one from the Open Quantum Materials Database"}, "ground_state": {"method": "r²SCAN", "program": "dft", "energy_above_hull_meV_per_atom": 101, "magnetic_order": "none"}, "notes_on_the_results": {"notes": ["By Löwdin's projections, O1's p orbital along the axis of Vzz holds 1.52 electrons, and the two across it 1.77 each on average; O2's p orbital along the axis of Vzz holds 1.57 electrons, and the two across it 1.73 each on average. These counts move charge from anions to cations, so they compare only between sites with like neighbours, and to about 0.03 electron. In our tests such counts followed large changes of a gradient, but not always those of about 10%.", "Where the asymmetry is near 1, Vzz's sign and axis say little.", "The remaining notes are on the crystal's structure and ground state.", "Another structure of this formula, one from OQMD in space group C2/c, lies 17 meV per atom below the crystal."]}, "run_times": {"this_property": ["r²SCAN single point with electric field gradients (24 atoms, 90 k-points): 14 s on 16 vCPUs (AMD EPYC).", "r²SCAN single point (24 atoms, 90 k-points): 18 s on 16 vCPUs (AMD EPYC).", "Together these used 8.5 vCPU-minutes."]}}